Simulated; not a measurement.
{"material": "Rh(001) on Sn-ended SrSnO₃(010) (orthorhombic perovskite structure)", "family": "metal films on oxides and halides", "design": {"metal": "Rh(001)", "substrate": "SrSnO3(010):Sn"}, "interface": "Rh(001) on Sn-ended SrSnO₃(010) (orthorhombic perovskite structure)", "metal_structure": "fcc", "model": "A clean film on a clean face, at 0 K. It is strained to a common cell with at least six of its atoms to a layer, and never to a smaller one or a multiple of that, even where the two lattices match, so it usually meets the face at many different sites. The work of adhesion is the work to part them, or twice the metal's surface energy if that is less. The contact angle follows from it by the Young–Dupré equation.", "method": "r²SCAN+rVV10 with PAW at 450 eV, in the DFT code. The learned potential PET-MAD searched for the face's reconstruction and the film's placing, and DFT relaxed the lowest that it found, with the ceramic's lower half held and the film's outer layers rigid. There is no dipole correction. Each material's crystal and surface energy, and an insulator's band edges, were calculated once beforehand, and aren't among this design's timed runs.", "check_against_measurements": {"summary": "The work of adhesion was compared with published wetting, mostly read at second hand (Harding 1970, Ogino 1973, Li 1992, Gladkikh 2015, and others). Nearly all is of liquid drops, whose works were divided by 0.78, the median ratio of the liquids' measured tensions to the calculated surface energies. On 46 pairs, changes were 0.73 J/m² off, against 0.84 for predicting none, but changes of substrate alone were no better than predicting none, and Fe, Co and Ni on silica came out about 1 J/m² too low. So the least change is supported only for a change of metal. A single contact angle, fitted to all pairs, does better, at 0.60. Pairs that reacted in the laboratory were left out, though some are allowed here, such as Ti on MgO. The angle was not scored, and the height and the barrier are unchecked. Three pairs that were found later, on Y₂O₃ and BaTiO₃, were missed by 0.4 to 0.6 J/m², and leave those figures nearly as they are. Only 16 of the listed crystals were compared, so the rest are unchecked, as are films of Sb, Bi and compounds.", "properties": {"work of adhesion": {"bar": "missed, with an error in a change of 0.73 J/m² where at most 0.45 was allowed, and 73% of signs right where 80% were needed", "least_change_taken_as_resolved": "0.8 J/m²"}}, "failed": {"a work of adhesion's change between two substrates": "an error in a change of 0.68 J/m², against a bar of 0.45 and 0.60 for predicting no change"}}, "warnings": ["This face's ending names its highest atoms, or an ionic crystal's highest cation, which needn't make up its whole outer plane."], "work_of_adhesion_J_per_m2": 2.31, "work_to_part_J_per_m2": 2.31, "work_to_part_before_sides_relax_J_per_m2": 3.3, "work_to_part_by_PET_MAD_J_per_m2": 1.67, "given_back_as_sides_relax_J_per_m2": {"film": 0.14, "ceramic": 0.85}, "contact_angle_degrees": 104, "metal_surface_energy_J_per_m2": 3.08, "ceramic_surface_energy_mean_of_both_faces_J_per_m2": 1.5, "first_layer_above_highest_ceramic_atom_angstrom": 1.65, "first_layer_to_nearest_ceramic_atom": {"Rh–Sr": {"least_angstrom": 4.31, "mean_angstrom": 4.72, "film_atoms": 9, "film_atoms_near_the_least": 4, "near_means_within_angstrom": 0.35}, "Rh–O": {"least_angstrom": 2.11, "mean_angstrom": 2.54, "film_atoms": 9, "film_atoms_near_the_least": 5, "near_means_within_angstrom": 0.35}, "Rh–Sn": {"least_angstrom": 2.56, "mean_angstrom": 2.83, "film_atoms": 9, "film_atoms_near_the_least": 6, "near_means_within_angstrom": 0.35}}, "in_the_top_angstrom_of_a_cell_of_the_bare_face": "4 O and 2 Sn", "area_angstrom2": 65.2, "film_principal_strains": [0.0054, 0.0037], "angle_as_laid_between_film_shortest_in_plane_bond_and_face_shortest_repeat_degrees": 44.9, "k_mesh": [3, 3, 1], "electron_barrier_with_HSE06_edges_eV": 1.15, "ceramic_HSE06_gap_on_its_mesh_eV": 3.64, "barrier_range_over_the_middle_atoms_eV": 0.21, "barrier_definition": "The bulk's HSE06 conduction edge, lined up on the electrostatic potential at the slab's middle atoms, less the slab's r²SCAN+rVV10 Fermi level. The range is the span of those atoms' line-ups. That span is between single sites of a thin, relaxed slab, and isn't the mean's error. In 173 test designs the innermost atoms alone moved the mean by at most about 0.25 eV.", "bulk_HSE06_and_r2SCAN_edges_seconds_on_16_CPUs": 79, "crystals": ["SrSnO₃ is indexed in Pnma, with a = 5.713 Å, b = 8.066 Å, c = 5.703 Å, as DFT relaxed it. It started from the Crystallography Open Database's entry 9014162, which PET-MAD relaxed first."], "structure_relaxed_by_PET_MAD": {"cell_angstrom": [[5.703, 5.713, 0.0], [-5.703, 5.713, 0.0], [0.0, 0.0, 33.178]], "elements": ["Sr", "Sr", "Sr", "Sr", "O", "O", "O", "O", "O", "O", "O", "O", "Sn", "Sn", "Sn", "Sn", "O", "O", "O", "O", "Sr", "Sr", "Sr", "Sr", "O", "O", "O", "O", "O", "O", "O", "O", "Sn", "Sn", "Sn", "Sn", "O", "O", "O", "O", "Sr", "Sr", "Sr", "Sr", "O", "O", "O", "O", "O", "O", "O", "O", "Sn", "Sn", "Sn", "Sn", "O", "O", "O", "O", "Sr", "Sr", "Sr", "Sr", "O", "O", "O", "O", "O", "O", "O", "O", "Sn", "Sn", "Sn", "Sn", "O", "O", "O", "O", "Rh", "Rh", "Rh", "Rh", "Rh", "Rh", "Rh", "Rh", "Rh", "Rh", "Rh", "Rh", "Rh", "Rh", "Rh", "Rh", "Rh", "Rh", "Rh", "Rh", "Rh", "Rh", "Rh", "Rh", "Rh", "Rh", "Rh", "Rh", "Rh", "Rh", "Rh", "Rh", "Rh", "Rh", "Rh", "Rh"], "positions_angstrom": [[-2.762, 5.908, 5.661], [2.941, 5.908, 5.661], [-0.092, 3.051, 5.661], [-0.092, 8.764, 5.661], [-2.559, 8.476, 5.5], [-2.559, 2.762, 5.5], [5.408, 5.619, 5.5], [-0.295, 5.619, 5.5], [1.687, 4.556, 7.308], [-4.016, 4.556, 7.308], [1.162, 1.699, 7.308], [1.162, 7.413, 7.308], [2.841, 2.872, 7.51], [-2.862, 2.872, 7.51], [0.008, 0.015, 7.51], [0.008, 5.728, 7.51], [-1.671, 6.908, 7.791], [4.032, 6.908, 7.791], [-1.183, 9.765, 7.792], [-1.183, 4.052, 7.792], [2.874, 5.556, 9.565], [-2.829, 5.556, 9.565], [-0.024, 8.412, 9.565], [-0.024, 2.699, 9.565], [2.492, 2.936, 9.552], [2.492, 8.65, 9.552], [-5.344, 5.793, 9.552], [0.359, 5.793, 9.552], [-1.231, 9.806, 11.308], [-1.231, 4.092, 11.308], [-1.621, 6.949, 11.308], [4.083, 6.949, 11.308], [0.0, 0.0, 11.568], [-0.0, 5.713, 11.568], [2.852, 2.857, 11.568], [-2.852, 2.857, 11.568], [1.236, 1.616, 11.854], [1.236, 7.33, 11.854], [1.615, 4.473, 11.854], [-4.088, 4.473, 11.854], [-2.879, 5.865, 13.574], [2.826, 5.864, 13.579], [0.022, 3.002, 13.572], [0.03, 8.731, 13.581], [-2.483, 8.51, 13.606], [-2.489, 2.786, 13.609], [5.33, 5.648, 13.615], [-0.357, 5.641, 13.601], [1.619, 4.47, 15.381], [-4.1, 4.484, 15.348], [1.236, 1.618, 15.351], [1.246, 7.337, 15.372], [2.85, 2.853, 15.627], [-2.86, 2.876, 15.633], [5.701, 5.724, 15.647], [0.013, 5.719, 15.613], [-1.582, 6.982, 15.87], [4.098, 6.989, 15.926], [-1.261, 9.839, 15.925], [-1.255, 4.131, 15.876], [2.856, 5.558, 17.575], [-2.81, 5.616, 17.534], [-0.015, 8.409, 17.57], [-0.028, 2.773, 17.547], [2.407, 2.816, 17.7], [2.4, 8.755, 17.702], [-5.244, 5.808, 17.728], [0.433, 5.765, 17.67], [-1.339, 9.882, 19.07], [-1.346, 4.251, 19.133], [-1.506, 7.021, 19.121], [4.186, 7.118, 19.057], [-5.918, 5.714, 19.673], [-0.04, 5.709, 19.674], [2.981, 2.81, 19.682], [2.966, 8.601, 19.678], [1.275, 1.408, 20.365], [1.334, 7.333, 19.958], [1.575, 4.34, 19.952], [-4.315, 4.487, 20.376], [0.012, 5.8, 22.234], [1.953, 4.048, 21.988], [-1.802, 7.746, 22.084], [-1.807, 3.872, 22.067], [0.103, 2.064, 22.005], [-3.561, 5.82, 21.806], [1.926, 7.563, 21.975], [4.001, 5.814, 22.015], [0.116, 9.571, 22.011], [0.096, 7.742, 23.953], [2.006, 5.811, 23.946], [3.915, 3.924, 23.84], [-1.872, 5.809, 23.941], [0.096, 3.872, 23.941], [1.997, 2.006, 23.858], [-3.705, 3.904, 23.859], [-1.806, 1.99, 23.841], [0.103, 0.103, 23.896], [0.086, 5.812, 25.784], [1.987, 3.907, 25.784], [-1.815, 7.716, 25.784], [-1.815, 3.907, 25.784], [0.086, 2.003, 25.784], [-3.716, 5.812, 25.784], [1.987, 7.716, 25.784], [3.888, 5.812, 25.784], [0.086, 9.62, 25.784], [0.086, 7.716, 27.678], [1.987, 5.812, 27.678], [3.888, 3.907, 27.678], [-1.815, 5.812, 27.678], [0.086, 3.907, 27.678], [1.987, 2.003, 27.678], [-3.716, 3.907, 27.678], [-1.815, 2.003, 27.678], [0.086, 0.098, 27.678]]}, "structure_relaxed_by_DFT": {"cell_angstrom": [[5.703, 5.713, 0.0], [-5.703, 5.713, 0.0], [0.0, 0.0, 33.178]], "elements": ["Sr", "Sr", "Sr", "Sr", "O", "O", "O", "O", "O", "O", "O", "O", "Sn", "Sn", "Sn", "Sn", "O", "O", "O", "O", "Sr", "Sr", "Sr", "Sr", "O", "O", "O", "O", "O", "O", "O", "O", "Sn", "Sn", "Sn", "Sn", "O", "O", "O", "O", "Sr", "Sr", "Sr", "Sr", "O", "O", "O", "O", "O", "O", "O", "O", "Sn", "Sn", "Sn", "Sn", "O", "O", "O", "O", "Sr", "Sr", "Sr", "Sr", "O", "O", "O", "O", "O", "O", "O", "O", "Sn", "Sn", "Sn", "Sn", "O", "O", "O", "O", "Rh", "Rh", "Rh", "Rh", "Rh", "Rh", "Rh", "Rh", "Rh", "Rh", "Rh", "Rh", "Rh", "Rh", "Rh", "Rh", "Rh", "Rh", "Rh", "Rh", "Rh", "Rh", "Rh", "Rh", "Rh", "Rh", "Rh", "Rh", "Rh", "Rh", "Rh", "Rh", "Rh", "Rh", "Rh", "Rh"], "positions_angstrom": [[-2.762, 5.908, 5.661], [2.941, 5.908, 5.661], [-0.092, 3.051, 5.661], [-0.092, 8.764, 5.661], [-2.559, 8.476, 5.5], [-2.559, 2.762, 5.5], [5.408, 5.619, 5.5], [-0.295, 5.619, 5.5], [1.687, 4.556, 7.308], [-4.016, 4.556, 7.308], [1.162, 1.699, 7.308], [1.162, 7.413, 7.308], [2.841, 2.872, 7.51], [-2.862, 2.872, 7.51], [0.008, 0.015, 7.51], [0.008, 5.728, 7.51], [-1.671, 6.908, 7.791], [4.032, 6.908, 7.791], [-1.183, 9.765, 7.792], [-1.183, 4.052, 7.792], [2.874, 5.556, 9.565], [-2.829, 5.556, 9.565], [-0.024, 8.412, 9.565], [-0.024, 2.699, 9.565], [2.492, 2.936, 9.552], [2.492, 8.65, 9.552], [-5.344, 5.793, 9.552], [0.359, 5.793, 9.552], [-1.231, 9.806, 11.308], [-1.231, 4.092, 11.308], [-1.621, 6.949, 11.308], [4.083, 6.949, 11.308], [0.0, 0.0, 11.568], [0.0, 5.713, 11.568], [2.852, 2.857, 11.568], [-2.852, 2.857, 11.568], [1.236, 1.616, 11.854], [1.236, 7.33, 11.854], [1.615, 4.473, 11.854], [-4.088, 4.473, 11.854], [-2.881, 5.865, 13.572], [2.826, 5.864, 13.58], [0.015, 2.998, 13.57], [0.024, 8.729, 13.579], [-2.484, 8.512, 13.593], [-2.49, 2.787, 13.597], [5.322, 5.654, 13.601], [-0.366, 5.642, 13.587], [1.599, 4.461, 15.345], [-4.12, 4.472, 15.31], [1.241, 1.607, 15.316], [1.249, 7.327, 15.34], [2.841, 2.857, 15.609], [-2.868, 2.878, 15.618], [5.693, 5.728, 15.631], [0.004, 5.721, 15.594], [-1.584, 6.989, 15.841], [4.094, 6.994, 15.902], [-1.278, 9.846, 15.894], [-1.269, 4.136, 15.856], [2.833, 5.574, 17.569], [-2.827, 5.63, 17.515], [-0.027, 8.422, 17.553], [-0.028, 2.786, 17.549], [2.402, 2.809, 17.649], [2.383, 8.758, 17.655], [-5.256, 5.805, 17.676], [0.412, 5.764, 17.622], [-1.362, 9.89, 19.026], [-1.377, 4.261, 19.095], [-1.511, 7.031, 19.081], [4.174, 7.122, 19.017], [-5.937, 5.715, 19.63], [-0.058, 5.71, 19.636], [2.965, 2.811, 19.644], [2.948, 8.602, 19.636], [1.252, 1.411, 20.285], [1.337, 7.306, 19.888], [1.542, 4.33, 19.861], [-4.346, 4.471, 20.307], [0.064, 5.79, 22.191], [1.967, 4.013, 21.903], [-1.771, 7.723, 22.024], [-1.765, 3.87, 22.002], [0.103, 2.038, 21.936], [-3.572, 5.808, 21.752], [1.948, 7.578, 21.908], [3.975, 5.799, 21.982], [0.117, 9.564, 21.93], [0.123, 7.744, 23.87], [2.031, 5.796, 23.878], [3.925, 3.912, 23.78], [-1.861, 5.796, 23.853], [0.126, 3.851, 23.867], [2.015, 1.994, 23.793], [-3.686, 3.887, 23.795], [-1.788, 1.979, 23.781], [0.124, 0.086, 23.826], [0.11, 5.799, 25.709], [2.012, 3.895, 25.709], [-1.791, 7.704, 25.709], [-1.791, 3.895, 25.709], [0.11, 1.99, 25.709], [-3.692, 5.799, 25.709], [2.012, 7.704, 25.709], [3.913, 5.799, 25.709], [0.11, 9.608, 25.709], [0.11, 7.704, 27.603], [2.012, 5.799, 27.603], [3.913, 3.895, 27.603], [-1.791, 5.799, 27.603], [0.11, 3.895, 27.603], [2.012, 1.99, 27.603], [-3.692, 3.895, 27.603], [-1.791, 1.99, 27.603], [0.11, 0.086, 27.603]]}, "notes_on_the_results": {"warnings": ["The ceramic's top, from which the height is taken, is at its highest O, and 0.43 Å above the bare face's. Of the atoms in its outer 1 Å, 2 of 8 O have risen by 0.41 to 0.43 Å and 4 of 8 O have sunk by 0.33 to 0.41 Å. The rest have kept their heights within 0.1 Å."]}, "run_times": ["search of a film's placings with PET-MAD (116 atoms): 113 s on 16 vCPUs (AMD EPYC).", "r²SCAN+rVV10 relaxation of a slab, 5 runs (36 to 116 atoms): 61 to 608 s each on 16 vCPUs (AMD EPYC, Intel Xeon).", "r²SCAN+rVV10 levels of a slab (116 atoms): 71 s on 16 vCPUs (AMD EPYC)."]}